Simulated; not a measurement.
{"formula": "CaIn3Ga", "space_group": "C2/m", "property": "Bader charges", "method": {"name": "r²SCAN, with Bader's analysis of the density", "program": "our DFT code", "known_error": "In our tests on over 100 crystals, our DFT code's and VASP's mean charges of an element differed by 0.01 e in the median, and by about 0.3 e at most, in perchlorates, where our DFT code's match a calculation with all the electrons."}, "notes": ["Sites are numbered by element in the order of the structure's list, and are given only where an element's atoms differ by 0.05 e or more.", "A Bader charge is not an oxidation state: in a salt it's usually smaller, and in an alloy it also counts how the atoms share the space.", "Our own script averages the atoms' charges, and gives any maximum of the density on a bond between two like atoms of a non-metal or metalloid to those atoms.", "Electrons between the atoms, as in an electride, count as an atom's unless the density has a maximum there."], "caution": "The crystal's structure or ground state is in some doubt; see the notes after the results.", "structure": {"cell": {"a": 14.741, "b": 4.898, "c": 7.27, "beta": 107.33}, "sites": [["Ca", "4i", 0.1263, 0, 0.4705], ["In", "4i", 0.074, 0, 0.9009], ["In", "4i", 0.2767, 0, 0.1956], ["In", "4i", 0.3467, 0, 0.8146], ["Ga", "4i", 0.4791, 0, 0.3122]], "relaxed_in": "r²SCAN", "starting_structure": "a calculated one from the Alexandria database"}, "values": {"mean_charges_e": {"Ca": 1.35, "In": -0.29, "Ga": -0.49}, "charges_of_unlike_sites_e": {"In1": -0.18, "In2": -0.33, "In3": -0.35}, "mean_basin_volumes_Å3": {"Ca": 15.5, "In": 28.5, "Ga": 24.1}}, "ground_state": {"method": "r²SCAN", "program": "our DFT code", "energy_above_hull_meV_per_atom": 85, "magnetic_order": "none"}, "repeats": [{"of": "Bader's analysis", "report": ["The program critic2 divided VASP's r²SCAN density of our DFT code's structure among the atoms by Bader's method.", "Bader charges, in e, as each element's mean: Ca +1.35, In −0.29 and Ga −0.48.", "Where an element's atoms differ, their charges by site are: In1 −0.18, In2 −0.33 and In3 −0.35."]}], "notes_on_the_results": {"notes": ["The remaining notes are on the crystal's structure and ground state.", "Started from a learned potential's guess instead, DFT relaxes the crystal into another form, with space group C2/m and 25.87 Å³ per atom, which is 35 meV per atom lower, and which the energy above the hull doesn't count."]}, "run_times": {"this_property": ["Our DFT code, r²SCAN single point with Bader charges (10 atoms, 360 k-points): 13 s on 16 vCPUs (AMD EPYC)."]}}